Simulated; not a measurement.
{"formula": "CaMn3N3", "space_group": "P2_1/m", "property": "Bader charges", "method": {"name": "r²SCAN, with Bader's analysis of the density", "program": "our DFT code", "known_error": "In our tests on over 100 crystals, our DFT code's and VASP's mean charges of an element differed by 0.01 e in the median, and by about 0.3 e at most, in perchlorates, where our DFT code's match a calculation with all the electrons."}, "notes": ["Sites are numbered by element in the order of the structure's list, and are given only where an element's atoms differ by 0.05 e or more.", "A Bader charge is not an oxidation state: in a salt it's usually smaller, and in an alloy it also counts how the atoms share the space.", "Our own script averages the atoms' charges, and gives any maximum of the density on a bond between two like atoms of a non-metal or metalloid to those atoms.", "Electrons between the atoms, as in an electride, count as an atom's unless the density has a maximum there.", "The remaining notes are on the crystal's structure and ground state.", "r²SCAN can give a metal moments that are too large, or that the real one lacks, and can choose the wrong order.", "r²SCAN's large moments on Mn made several metals' volumes over 5% too large in our tests."], "caution": "The crystal's structure or ground state is in some doubt; see the notes after the results.", "values": {"mean_charges_e": {"Ca": 1.46, "Mn": 1.11, "N": -1.6}, "charges_of_unlike_sites_e": {"Mn1": 0.97, "Mn2": 1.19, "Mn3": 1.18, "N1": -1.58, "N2": -1.58, "N3": -1.63}, "mean_basin_volumes_Å3": {"Ca": 11.1, "Mn": 11.0, "N": 12.3}}, "structure": {"cell": {"a": 7.544, "b": 3.078, "c": 7.935, "beta": 118.48}, "sites": [["Ca", "2e", 0.1029, 0.25, 0.3735], ["Mn", "2e", 0.3195, 0.25, 0.8379], ["Mn", "2e", 0.507, 0.25, 0.3501], ["Mn", "2e", 0.8192, 0.25, 0.9341], ["N", "2e", 0.0867, 0.25, 0.8976], ["N", "2e", 0.6507, 0.25, 0.6527], ["N", "2e", 0.7608, 0.25, 0.3403]], "relaxed_in": "r²SCAN", "starting_structure": "a calculated one from the Alexandria database"}, "ground_state": {"method": "r²SCAN", "program": "our DFT code", "energy_above_hull_meV_per_atom": 0, "magnetic_order": "antiferromagnetic"}, "notes_on_the_results": {"notes": ["The remaining notes are on the crystal's structure and ground state.", "The crystal's relaxation moved far from the starting structure.", "Without a U, r²SCAN may turn an insulating nitride with moments into a metal: in our tests HSE06 opened a gap of over 0.3 eV in 12 of 40 such metals."]}, "run_times": {"this_property": ["Our DFT code, r²SCAN single point with Bader charges (14 atoms, 572 k-points, spin-polarised): 92 s on 16 vCPUs (AMD EPYC)."]}}